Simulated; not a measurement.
{"material": "Y4PtGa12", "space_group": "Im-3m (229)", "method": "Plane-wave PAW DFT in our DFT code, on a perfect, fully ordered crystal, which may really be disordered, or stable only at another pressure or temperature. The main method, r²SCAN, relaxed it at 0 K within its space group, and searched its primitive cell for a lower electronic or magnetic state. Its Fermi surface is in r²SCAN, PBEsol, LAK (the meta-GGA of Lebeda, Aschebrock and Kümmel), HSE06 and r²SCAN with spin–orbit coupling, all from that structure and any moments, with no further search. Spin–orbit coupling is left out unless it's named. The interpolated bands were cut into sheets at a row of energies, for a thermal mean at 295 K, and Chambers's formula was summed over the electrons' semiclassical orbits on them, without magnetic breakdown. Except in any section on phonons, the scattering isn't calculated. Every state is assumed to have either the same mean free path λ or the same relaxation time, whose size then cancels from the weak-field Hall coefficient. In r²SCAN, PBEsol, LAK, HSE06 and r²SCAN with spin–orbit coupling the sheets are the program's coarser ones, since the run with the usual ones failed. The Hall tensors for assumed scattering in r²SCAN, PBEsol, LAK, HSE06 and r²SCAN with spin–orbit coupling, at 295 K, and any bands' parts of them, come instead from further runs, in which our own code summed the weak-field limit of Chambers's formula over the sheets' triangles, with no orbits. Those sheets were cut at the usual accuracy.", "definitions": "The Hall tensor R is that of E = (R B) × J, and is negative for electrons. Its mean is a third of its trace. The Hall density is 1/|eR|, from that mean, and counts the carriers only for a single round pocket. ρλ is the resistivity times an equal path, and its mean is that of the mean conductivity. The Hall mobility is the size of the mean R over the mean resistivity, so in an anisotropic metal it mixes directions. It's left out where the anisotropy is extreme, or puts it above the mobility for every choice of axes. The ballistic conductance is per area of the named plane. x lies along a, y in the plane of a and b, and z at right angles to both.", "tests": "Our tests, as shares of a Hall tensor's largest component (or of 0.5e-10 m³/C, if that is more), for assumed scattering: in the main method, finer meshes and sheets moved about 4,000 metals' tensors at 0 K by a median 0.3%, about one in 100 by over 10%, and the worst by 56%. Our own sum over the triangles stands in for the orbits where the usual sheets failed, where ρλ differs over tenfold between directions, or where the tensors at 0 and 295 K lie very far apart. In PBEsol, VASP with BoltzTraP2 repeated 131 cells of up to 8 atoms within a median 2.5% for equal paths and 5% for equal times, though a tenth were over about 20% off, and the worst 73%. The finer settings moved the mean transverse magnetoresistance at 100 T nm by a median 0.3% of itself and up to 20%, where it's over 0.001%. HSE06's k-mesh is twice as coarse as the others', and neither it nor the phonons' meshes were tested.", "lab_check": "Our Hall coefficients missed their lab check, which was fixed beforehand for equal paths. In 15 nonmagnetic compounds at room temperature, two of them silicides and none an aluminide, the main method's differed from the measured ones by a median 59%, with one sign wrong, and 5 of 14 elements' signs were wrong too. For equal times the compounds' differed by 57%, with no sign wrong. With the phonons' own scattering they differed by 39%, with no sign wrong, in the 14 that gave a value. Most of the measurements are of films or were read off figures, and three doubtful ones were left out. Other studies of three of our worst misses, which we looked for only afterwards, differ from those used by up to tenfold and lie nearer to ours, so these figures may overstate our errors up to twofold.", "doubts": ["Some of these results are doubtful; see the notes after them."], "with_the_phonons'_scattering": "Its phonons weren't calculated, so its stability is unchecked too.", "Hall_coefficient_at_295_K_for_assumed_scattering_1e-10_m3_C": {"r²SCAN": {"equal_mean_free_paths": 4.52, "equal_relaxation_times": 5.08}, "PBEsol": {"equal_mean_free_paths": 4.91, "equal_relaxation_times": 3.53}, "LAK": {"equal_mean_free_paths": 2.93, "equal_relaxation_times": 4.55}, "HSE06": {"equal_mean_free_paths": 3.04, "equal_relaxation_times": 5.24}, "r²SCAN with spin–orbit coupling": {"equal_mean_free_paths": 3.27, "equal_relaxation_times": 2.25}}, "its_mean_for_equal_paths": {"sign": "All 5 methods with a value have it positive, though they share that assumption.", "range_across_methods_1e-10_m3_C": 1.98, "as_percent_of_their_mean_size": 53.0}, "from_that_mean": {"r²SCAN": {"sign": "as of holes", "Hall_density_1e22_per_cm3": 1.38, "Hall_density_per_atom": 0.256, "Hall_mobility_for_each_nm_of_path_cm2_V_s": 1.71}, "PBEsol": {"sign": "as of holes", "Hall_density_1e22_per_cm3": 1.27, "Hall_density_per_atom": 0.236, "Hall_mobility_for_each_nm_of_path_cm2_V_s": 1.84}, "LAK": {"sign": "as of holes", "Hall_density_1e22_per_cm3": 2.13, "Hall_density_per_atom": 0.395, "Hall_mobility_for_each_nm_of_path_cm2_V_s": 1.05}, "HSE06": {"sign": "as of holes", "Hall_density_1e22_per_cm3": 2.05, "Hall_density_per_atom": 0.38, "Hall_mobility_for_each_nm_of_path_cm2_V_s": 1.1}, "r²SCAN with spin–orbit coupling": {"sign": "as of holes", "Hall_density_1e22_per_cm3": 1.91, "Hall_density_per_atom": 0.354, "Hall_mobility_for_each_nm_of_path_cm2_V_s": 1.17}}, "by_band_in_r²SCAN_for_equal_paths": {"about": "The bands near the Fermi level, upwards in energy, but for those with next to no part. Two that a screw axis sticks together on a face of the zone count as one.", "bands": [{"percent_of_the_conductivity": 2.9, "part_of_the_mean_Hall_coefficient_1e-10_m3_C": 1.01}, {"percent_of_the_conductivity": 6.7, "part_of_the_mean_Hall_coefficient_1e-10_m3_C": 1.55}, {"percent_of_the_conductivity": 38.0, "part_of_the_mean_Hall_coefficient_1e-10_m3_C": 23.9}, {"percent_of_the_conductivity": 52.4, "part_of_the_mean_Hall_coefficient_1e-10_m3_C": -21.9}, {"percent_of_the_conductivity": 0.0, "part_of_the_mean_Hall_coefficient_1e-10_m3_C": -0.027}]}, "magnetoresistance": {"about": "The rise of the resistivity in a field, in % and to no finer than 0.001, for equal paths. It depends only on the field times the path. A mean is over fields and currents along x, y and z. These values have no lab check.", "transverse_mean": {"r²SCAN": {"100 T nm": 8.5, "1000 T nm": 210.0}, "PBEsol": {"100 T nm": 8.2, "1000 T nm": 200.0}, "LAK": {"100 T nm": 8.3, "1000 T nm": 220.0}, "HSE06": {"100 T nm": 8.8, "1000 T nm": 220.0}, "r²SCAN with spin–orbit coupling": {"100 T nm": 7.8, "1000 T nm": 210.0}}, "longitudinal_mean": {"r²SCAN": {"100 T nm": 5.4, "1000 T nm": 36.0}, "PBEsol": {"100 T nm": 5.5, "1000 T nm": 41.0}, "LAK": {"100 T nm": 5.2, "1000 T nm": 33.0}, "HSE06": {"100 T nm": 5.4, "1000 T nm": 34.0}, "r²SCAN with spin–orbit coupling": {"100 T nm": 4.7, "1000 T nm": 33.0}}}, "Fermi_surface": {"r²SCAN": {"rho_lambda_1e-16_ohm_m2": 26.5, "mean_speed_1e5_m_s": 6.97, "ballistic_conductance_1e15_S_m2": {"(001)": 0.281, "(110)": 0.279, "(111)": 0.286}}, "PBEsol": {"rho_lambda_1e-16_ohm_m2": 26.8, "mean_speed_1e5_m_s": 6.6, "ballistic_conductance_1e15_S_m2": {"(001)": 0.28, "(110)": 0.277, "(111)": 0.281}}, "LAK": {"rho_lambda_1e-16_ohm_m2": 27.9, "mean_speed_1e5_m_s": 7.1, "ballistic_conductance_1e15_S_m2": {"(001)": 0.267, "(110)": 0.266, "(111)": 0.272}}, "HSE06": {"rho_lambda_1e-16_ohm_m2": 27.7, "mean_speed_1e5_m_s": 7.68, "ballistic_conductance_1e15_S_m2": {"(001)": 0.268, "(110)": 0.267, "(111)": 0.274}}, "r²SCAN with spin–orbit coupling": {"rho_lambda_1e-16_ohm_m2": 27.9, "mean_speed_1e5_m_s": 6.76, "ballistic_conductance_1e15_S_m2": {"(001)": 0.268, "(110)": 0.266, "(111)": 0.273}}}, "at_0_K": {"Hall_coefficient_1e-10_m3_C": {"r²SCAN": {"equal_mean_free_paths": 7.04, "equal_relaxation_times": 8.3}}, "largest_change_of_a_component_with_finer_meshes_and_sheets_in_r²SCAN": {"equal_mean_free_paths": {"1e-10_m3_C": 0.06, "percent_of_the_largest_component": 0.9}, "equal_relaxation_times": {"1e-10_m3_C": 0.024, "percent_of_the_largest_component": 0.3}}}, "copper_calculated_likewise": {"Hall_coefficient_at_295_K_1e-10_m3_C": {"with_the_phonons'_scattering": {"r²SCAN": -0.399, "PBEsol": -0.389, "RPBE": -0.477}, "equal_mean_free_paths": {"r²SCAN": -0.357, "PBEsol": -0.358, "LAK": -0.35, "HSE06": -0.375}, "equal_relaxation_times": {"r²SCAN": -0.452, "PBEsol": -0.453, "LAK": -0.444, "HSE06": -0.472}}, "transverse_magnetoresistance_at_100_T_nm_percent": {"r²SCAN": 0.027, "PBEsol": 0.027, "LAK": 0.027, "HSE06": 0.028}}, "structure_in_r²SCAN": {"conventional_cell": {"lengths_A": [8.5746, 8.5746, 8.5746], "angles_deg": [90.0, 90.0, 90.0]}, "primitive_vectors_A": [[-4.2873, 4.2873, 4.2873], [4.2873, -4.2873, 4.2873], [4.2873, 4.2873, -4.2873]], "fractional_sites": [["Y", 0.5, 0.5, 0.5], ["Y", 0.0, 0.0, 0.5], ["Y", 0.0, 0.5, 0.0], ["Y", 0.5, 0.0, 0.0], ["Pt", 0.0, 0.0, 0.0], ["Ga", 0.5, 0.75, 0.25], ["Ga", 0.5, 0.25, 0.75], ["Ga", 0.25, 0.5, 0.75], ["Ga", 0.75, 0.5, 0.25], ["Ga", 0.75, 0.25, 0.5], ["Ga", 0.25, 0.75, 0.5], ["Ga", 0.0, 0.2982, 0.2982], ["Ga", 0.0, 0.7018, 0.7018], ["Ga", 0.2982, 0.0, 0.2982], ["Ga", 0.7018, 0.0, 0.7018], ["Ga", 0.2982, 0.2982, 0.0], ["Ga", 0.7018, 0.7018, 0.0]]}, "notes_on_the_results": {"doubts": ["In r²SCAN its bands' parts of the mean Hall coefficient for equal paths nearly cancel, so unequal scattering could change even its sign.", "In PBEsol, LAK and r²SCAN with spin–orbit coupling the Hall tensor's terms change sharply with energy, which our row of energies may not resolve, so at 295 K it may be 10% off or more."]}, "run_times": ["r²SCAN relaxation of the crystal, with a search for lower electronic states, in our DFT code (17 atoms): 231 s on 32 vCPUs (AMD EPYC).", "r²SCAN Fermi sheets at 295 K, with their orbits in a magnetic field, in our DFT code, in which at least one calculation stopped for want of memory: 314 s on 16 vCPUs (Intel Xeon).", "r²SCAN Fermi sheets at 295 K, with their orbits in a magnetic field, in our DFT code (17 atoms): 176 s on 16 vCPUs (Intel Xeon).", "r²SCAN Fermi sheets at 0 K, with their orbits in a magnetic field, in our DFT code, 2 runs (17 atoms): 109 to 113 s each on 16 vCPUs (AMD EPYC, Intel Xeon).", "PBEsol Fermi sheets at 295 K, with their orbits in a magnetic field, in our DFT code, in which at least one calculation stopped for want of memory: 124 s on 16 vCPUs (Intel Xeon).", "PBEsol Fermi sheets at 295 K, with their orbits in a magnetic field, in our DFT code (17 atoms): 147 s on 16 vCPUs (Intel Xeon).", "LAK Fermi sheets at 295 K, with their orbits in a magnetic field, in our DFT code, in which at least one calculation stopped for want of memory: 50 s on 16 vCPUs (AMD EPYC).", "LAK Fermi sheets at 295 K, with their orbits in a magnetic field, in our DFT code (17 atoms): 65 s on 16 vCPUs (AMD EPYC).", "HSE06 Fermi sheets at 295 K, with their orbits in a magnetic field, in our DFT code, in which at least one calculation stopped for want of memory: 227 s on 16 vCPUs (Intel Xeon).", "HSE06 Fermi sheets at 295 K, with their orbits in a magnetic field, in our DFT code (17 atoms): 97 s on 16 vCPUs (AMD EPYC).", "r²SCAN with spin–orbit coupling Fermi sheets at 295 K, with their orbits in a magnetic field, in our DFT code, in which at least one calculation stopped for want of memory: 457 s on 16 vCPUs (Intel Xeon).", "r²SCAN with spin–orbit coupling Fermi sheets at 295 K, with their orbits in a magnetic field, in our DFT code (17 atoms): 118 s on 16 vCPUs (Intel Xeon).", "r²SCAN Fermi sheets at 295 K, for the sum over their triangles, in our DFT code (17 atoms): 917 s on 16 vCPUs (Intel Xeon).", "PBEsol Fermi sheets at 295 K, for the sum over their triangles, in our DFT code, 2 runs (17 atoms): 39 to 617 s each on 16 vCPUs (AMD EPYC).", "LAK Fermi sheets at 295 K, for the sum over their triangles, in our DFT code, 2 runs (17 atoms): 56 to 674 s each on 16 vCPUs (AMD EPYC, Intel Xeon).", "HSE06 Fermi sheets at 295 K, for the sum over their triangles, in our DFT code (17 atoms): 1,522 s on 16 vCPUs (Intel Xeon).", "r²SCAN with spin–orbit coupling Fermi sheets at 295 K, for the sum over their triangles, in our DFT code (17 atoms): 1,455 s on 16 vCPUs (AMD EPYC)."]}